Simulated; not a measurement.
{"formula": "Ca2Ag3TaO6", "space_group": "C2/m", "property": "electronic permittivity and Born charges", "method": {"name": "HSE06 perturbation theory, with the ions held, on the structure from r²SCAN", "program": "dft", "known_error": "In our tests of HSE06 on 19 crystals without moments, the electronic permittivity was typically 2% from the measured one, and at worst 35% too low."}, "notes": ["The indices and the reflectance, at normal incidence, hold well below the gap and above the vibrations, and the polarisability is by Clausius and Mossotti's relation. A single permittivity is a mean over directions, and the single index and the reflectance follow from the mean electronic permittivity. The principal indices are listed lowest first, and the birefringence is their spread.", "Tensors have x along a and y in the plane of a and b, and a Born tensor is that of the atom at its site's listed position, with a row for each direction of the field. An element's sites are numbered in the structure's order.", "The structure's stability wasn't tested in HSE06.", "The values leave out spin–orbit coupling.", "The remaining notes are on the crystal's structure and ground state.", "r²SCAN puts Cu's and Ag's filled d levels too high, so such a compound's gap is typically 0.8 to 1.5 eV too narrow, and can close."], "values": {"electronic_permittivity": 4.37, "refractive_index": 2.09, "principal_refractive_indices": [2.076, 2.085, 2.11], "birefringence": 0.035, "reflectance_below_the_gap": 0.125, "electronic_polarisability_Å3_per_formula_unit": 23.2, "electronic_permittivity_tensor": [[4.35, 0, -0.01], [0, 4.31, 0], [-0.01, 0, 4.45]], "born_charges_e": [{"site": "Ag1", "mean": 0.96, "tensor": [[0.63, 0, 0.48], [0, 0.4, 0], [0.23, 0, 1.84]]}, {"site": "Ag2", "mean": 0.95, "tensor": [[0.46, 0, -0.26], [0, 0.54, 0], [-0.14, 0, 1.85]]}, {"site": "Ca", "mean": 2.39, "tensor": [[2.65, 0, 0.01], [0, 2.69, 0], [0.01, 0, 1.83]]}, {"site": "Ta", "mean": 6.61, "tensor": [[6.66, 0, -0.02], [0, 6.38, 0], [0.02, 0, 6.8]]}, {"site": "O1", "mean": -2.38, "tensor": [[-2.92, 0, -0.74], [0, -1.55, 0], [-1.04, 0, -2.67]]}, {"site": "O2", "mean": -2.37, "tensor": [[-1.92, 0.56, 0.38], [0.53, -2.53, -0.57], [0.53, -0.84, -2.66]]}]}, "structure": {"cell": {"a": 5.827, "b": 10.102, "c": 6.546, "beta": 107.6}, "sites": [["Ag", "2a", 0, 0, 0], ["Ag", "4g", 0, 0.3477, 0], ["Ca", "4h", 0, 0.1667, 0.5], ["Ta", "2d", 0, 0.5, 0.5], ["O", "4i", 0.1522, 0, 0.3289], ["O", "8j", 0.0871, 0.3547, 0.3299]], "relaxed_in": "r²SCAN", "starting_structure": "a guess, made by putting other elements into another crystal's structure, and relaxing or resizing it with learned potentials"}, "ground_state": {"method": "r²SCAN", "program": "dft", "energy_above_hull_meV_per_atom": 0, "magnetic_order": "none"}, "run_times": {"this_property": ["HSE06 single point (12 atoms, 3×3×3 k-mesh): 13 s on 16 vCPUs (Intel Xeon).", "HSE06 DFPT permittivity and Born charges with their ground state (12 atoms, 3×3×3 k-mesh, further k-points of its own for the field's response): 1.9 min on 16 vCPUs (Intel Xeon).", "Together these used 34 vCPU-minutes."]}}